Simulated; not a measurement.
{"formula": "C10H14O3S2", "space_group": "P2_1", "property": "refractive index and optical absorption", "method": {"name": "r²SCAN+rVV10 by independent particles, moved to HSE06's gap, without excitons, local fields, phonons or spin–orbit coupling", "program": "dft", "known_error": "In our tests on three crystals of molecules or rare-gas atoms the refractive index was 6 to 9% too high, partly because their relaxed cells are denser than the measured ones."}, "notes": ["Local fields, which are strong in a molecule or a molecular ion, would lower the index most along its bonds, and can halve the birefringence, though they hardly changed a carbonate's.", "The onsets rest on HSE06's gap, which is too narrow in such crystals, and leave out excitons, which lower a real edge and so take back much of that error, or reverse it. In our two tests, that gap lay 0.3 and 0.4 eV above the measured edge of absorption.", "Coordinates of k are in the reciprocal axes of the conventional cell.", "The remaining notes are on the crystal's structure and ground state.", "In a crystal of molecules, the gap in r²SCAN+rVV10 was typically 35 to 45% narrower than by G₀W₀ in our tests."], "values": {"refractive_index_at_long_wavelengths": 1.76, "electronic_permittivity": 3.09, "refractive_index_at_589_nm": 1.8, "refractive_index_at_589_nm_by_polarisation": {"at 29° from a": 1.73, "at 23° from c": 1.83, "along b": 1.84}, "birefringence_at_long_wavelengths": 0.093, "birefringence_at_589_nm": 0.115, "abbe_number": 23, "onset_of_direct_absorption_at_1_per_μm_eV": 3.81, "onset_above_band_gap_eV": 0.18, "onset_of_direct_absorption_at_10_per_μm_eV": 3.92, "direct_absorption_at_589_nm_per_μm": 0, "efficiency_of_an_ideal_solar_cell_0.5_μm_thick_by_direct_absorption_percent": 0.2}, "structure": {"cell": {"a": 5.151, "b": 9.799, "c": 10.791, "beta": 95.98}, "sites": [["C", "2a", 0.0216, 0, 0.1051], ["C", "2a", 0.1079, 0.9138, 0.2189], ["C", "2a", 0.0818, 0.7215, 0.7453], ["C", "2a", 0.2239, 0.9969, 0.3294], ["C", "2a", 0.2616, 0.8356, 0.7198], ["C", "2a", 0.2731, 0.9589, 0.8058], ["C", "2a", 0.3475, 0.0864, 0.737], ["C", "2a", 0.3902, 0.4393, 0.3864], ["C", "2a", 0.4221, 0.5616, 0.3347], ["C", "2a", 0.4305, 0.8285, 0.6325], ["H", "2a", 0.0968, 0.2602, 0.2195], ["H", "2a", 0.0583, 0.436, 0.9726], ["H", "2a", 0.0558, 0.3521, 0.7568], ["H", "2a", 0.0812, 0.9768, 0.8386], ["H", "2a", 0.178, 0.0634, 0.0745], ["H", "2a", 0.1806, 0.1095, 0.6675], ["H", "2a", 0.2574, 0.8434, 0.1926], ["H", "2a", 0.2357, 0.4207, 0.4453], ["H", "2a", 0.2847, 0.9309, 0.4086], ["H", "2a", 0.2949, 0.6474, 0.3486], ["H", "2a", 0.3957, 0.054, 0.3076], ["H", "2a", 0.4102, 0.8597, 0.9543], ["H", "2a", 0.4398, 0.7379, 0.5752], ["H", "2a", 0.5073, 0.1786, 0.8867], ["O", "2a", 0.2521, 0.7075, 0.9877], ["O", "2a", 0.3768, 0.2001, 0.8168], ["O", "2a", 0.4661, 0.9396, 0.9094], ["S", "2a", 0.0049, 0.6139, 0.6105], ["S", "2a", 0.243, 0.6154, 0.874]], "relaxed_in": "r²SCAN+rVV10", "starting_structure": "a measured one from the Crystallography Open Database"}, "ground_state": {"method": "r²SCAN+rVV10", "program": "dft", "energy_above_hull_meV_per_atom": 211, "magnetic_order": "none"}, "notes_on_the_results": {"notes": ["Every transition is moved up by 0.89 eV, which makes the least direct gap 3.81 eV, as in HSE06. The band gap in HSE06 is 3.63 eV, and without phonons nothing is absorbed between the two.", "The transition across r²SCAN+rVV10's least direct gap, at the zone-boundary point k = (0.5, 0, −0.5), is weak: its Kane energy 2|p|²/m is 0.45 eV, as a mean over polarisations. No transition at that point up to 3.0 eV higher has a mean Kane energy of 1 eV.", "Some polarisation reaches 1 per μm at 3.81 eV, and at 3.98 eV all of them do, a spread of 0.17 eV. The first polarisation lies at 34° from a and the last at 47° from c, 83° apart.", "Up to 11 eV, the mean ε₂, smoothed by 0.1 eV, has 5 peaks, of which the lowest in energy and the most prominent are 2.7 at 4.0 eV, 0.66 at 5.0 eV, 2.1 at 6.9 eV and 2.6 at 9.2 eV.", "The remaining notes are on the crystal's structure and ground state.", "Its volume ends 6% smaller than in the measured structure from which it began. The calculation leaves out thermal and zero-point expansion."]}, "run_times": {"this_property": ["HSE06 single point with band energies (58 atoms, 20 k-points, bands at 7 k-points): 39 s on 32 vCPUs (AMD EPYC).", "r²SCAN+rVV10 single point with independent-particle optics (58 atoms, 45 k-points, 219 bands, k·p interpolation between the k-points): 69 s on 16 vCPUs (AMD EPYC).", "r²SCAN+rVV10 single point with independent-particle optics (58 atoms, 45 k-points, 1 k-point for the optics, 80 empty bands): 36 s on 16 vCPUs (AMD EPYC).", "Together these used 49 vCPU-minutes."]}}